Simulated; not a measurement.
{"formula": "KEuS2", "space_group": "R-3m", "property": "plasma frequency and Fermi velocity", "method": {"name": "r²SCAN+rVV10", "program": "The DFT code and BoltzTraP2 26.3.1", "known_error": "In our tests on 28 metals, its plasma frequencies missed the measured ones by 13% in the median and were mostly too high, most of all in the magnets Fe and FeSn, at 1.7 and 2.6 times the measured."}, "notes": ["BoltzTraP2 interpolated the bands from 512 irreducible k-points. The sums over the Fermi surface are at 300 K, without spin–orbit coupling. The plasma frequency is Drude's, unscreened. All electrons are taken to have one mean free path λ, which isn't calculated. Correlations that make electrons heavier are left out.", "These are the figures of the magnetic order that is given, and can change much with that order.", "The remaining notes are on the crystal's structure and ground state.", "r²SCAN can make the volume of a compound of divalent Eu 5% too small. It also binds trivalent Eu too weakly, by about 0.6 eV for each Eu atom beyond its usual error, in our test against measurement."], "caution": "Some of these results are doubtful; see the notes after them.", "structure": {"cell": {"a": 4.16, "c": 21.511}, "sites": [["K", "3a", 0, 0, 0], ["Eu", "3b", 0, 0, 0.5], ["S", "6c", 0, 0, 0.2352]], "relaxed_in": "r²SCAN+rVV10", "starting_structure": "a measured one from the Crystallography Open Database"}, "values": {"plasma_frequency_eV": 1.27, "rms_fermi_velocity_1e5_m_per_s": 1.47, "resistivity_times_mean_free_path_1e-16_ohm_m2": 56.7, "lowest_plasma_frequency_eV": 0.38, "highest_plasma_frequency_eV": 1.54, "resistivity_times_mean_free_path_along_best_axis_1e-16_ohm_m2": 40.6, "resistivity_times_mean_free_path_along_worst_axis_1e-16_ohm_m2": 269, "spin_polarisation_of_current_percent": 100}, "ground_state": {"method": "r²SCAN+rVV10", "program": "dft", "energy_above_hull_meV_per_atom": 20, "magnetic_order": "ferromagnetic", "kind_of_order_is_decided_in_this_method": false}, "notes_on_the_results": {"notes": ["The plasma frequency is 1.54 eV in the ab plane and 0.38 along c, with a root mean square of 1.27.", "The resistivity times λ is 40.6 × 10⁻¹⁶ Ω m² in the ab plane and 269 along c, with a harmonic mean of 56.7.", "The mean plasma frequency is 1.27 eV for the majority spin and 0.00 eV for the minority spin, which add in squares. In these sums the two spins have 0.77 and 0.00 states per eV and atom. With one relaxation time, the current's spin polarisation is 100%, in favour of the majority spin.", "r²SCAN+rVV10 puts europium's filled 4f states too high, so the real crystal may be a semiconductor, with no Fermi surface.", "The remaining notes are on the crystal's structure and ground state.", "Its Eu has a moment of about 6 μB, which marks it as trivalent, or nearly so. The real trivalent ion has no moment in its ground state, since its orbital moment, which is left out here, cancels its spin. r²SCAN+rVV10 also puts its one empty majority-spin 4f level at or just above the Fermi level, which closes any real gap or makes it far too narrow.", "The magnetic order is undecided, since the lowest states are too close to rank with confidence.", "r²SCAN puts europium's filled 4f states too high, which often closes a gap, and then makes its magnetic order unreliable. In that functional the crystal's electrons nearly fill whole bands, so the real one may well be a semiconductor.", "r²SCAN+rVV10 can choose the wrong magnetic order in a metal."]}, "run_times": {"this_property": ["r²SCAN+rVV10 single point with band energies, 5 runs (4 atoms, 2,048 k-points, spin-polarised): from 14 s (bands at 320 k-points) to 20 s (bands at 98 k-points) on 16 vCPUs (AMD EPYC), summing to 85 s.", "BoltzTraP2, band interpolation and Boltzmann transport, 3 runs (4 atoms, 5 bands): from 4 s (98 irreducible k-points) to 4 s (512 irreducible k-points) on 4 vCPUs (AMD EPYC), summing to 12 s.", "Together these used 23 vCPU-minutes."]}}